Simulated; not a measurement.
{"formula": "La4Cu3Au", "space_group": "Pmm2", "property": "electric field gradients and quadrupole couplings", "method": {"name": "r²SCAN", "program": "dft", "known_error": "These runs use the DFT code's usual PAW data, as the ground state did."}, "notes": ["The gradients are for atoms at rest. Vzz is the tensor's principal value of largest size. A coupling is the size of eQVzz/h, for the isotope's tabulated quadrupole moment Q (Stone, IAEA, INDC(NDS)-0833, 2021). A site's number counts its element's sites in the structure's order.", "Spin–orbit coupling is left out, which can move the gradients at and beside Au. In our tests it moved some heavy elements' by next to nothing, and Bi's in Bi₂Se₃ by over half.", "The gradients are those of the magnetic state, whose order, uneven filling of the orbitals or slight distortion can give a site a gradient or an asymmetry that the structure's symmetry forbids. Where it makes a site's atoms differ, the largest is given. An NQR line leaves out the hyperfine field of that order, which would split it."], "caution": "Some of these results are doubtful; see the notes after them.", "structure": {"cell": {"a": 3.973, "b": 4.656, "c": 11.164}, "sites": [["La", "1a", 0, 0, 0], ["La", "1b", 0, 0.5, 0.281], ["La", "1c", 0.5, 0, 0.5017], ["La", "1d", 0.5, 0.5, 0.7686], ["Cu", "1a", 0, 0, 0.7033], ["Cu", "1b", 0, 0.5, 0.5717], ["Cu", "1c", 0.5, 0, 0.2126], ["Au", "1d", 0.5, 0.5, 0.063]], "relaxed_in": "r²SCAN", "starting_structure": "a calculated one from the Alexandria database"}, "values": {"sites": {"La1": {"Vzz_1e21_V_per_m2": 6.79, "asymmetry": 0.96, "isotope": "139La", "quadrupole_coupling_size_MHz": 33.8, "highest_NQR_line_MHz": 6.53}, "La2": {"Vzz_1e21_V_per_m2": -3.92, "asymmetry": 0.36, "isotope": "139La", "quadrupole_coupling_size_MHz": 19.5, "highest_NQR_line_MHz": 4.13}, "La3": {"Vzz_1e21_V_per_m2": -6.03, "asymmetry": 0.81, "isotope": "139La", "quadrupole_coupling_size_MHz": 30.0, "highest_NQR_line_MHz": 5.98}, "La4": {"Vzz_1e21_V_per_m2": -5.42, "asymmetry": 0.22, "isotope": "139La", "quadrupole_coupling_size_MHz": 27.0, "highest_NQR_line_MHz": 5.76}, "Cu1": {"Vzz_1e21_V_per_m2": 4.19, "asymmetry": 0.85, "isotope": "63Cu", "quadrupole_coupling_size_MHz": 22.3, "highest_NQR_line_MHz": 12.4}, "Cu2": {"Vzz_1e21_V_per_m2": -4.32, "asymmetry": 0.86, "isotope": "63Cu", "quadrupole_coupling_size_MHz": 23.0, "highest_NQR_line_MHz": 12.8}, "Cu3": {"Vzz_1e21_V_per_m2": 3.28, "asymmetry": 0.53, "isotope": "63Cu", "quadrupole_coupling_size_MHz": 17.4, "highest_NQR_line_MHz": 9.12}, "Au": {"Vzz_1e21_V_per_m2": 24.1, "asymmetry": 0.16, "Vzz_axis": "along a", "isotope": "197Au", "quadrupole_coupling_size_MHz": 319, "highest_NQR_line_MHz": 160}}}, "ground_state": {"method": "r²SCAN", "program": "dft", "energy_above_hull_meV_per_atom": 22, "magnetic_order": "ferromagnetic", "kind_of_order_is_decided_in_this_method": false}, "notes_on_the_results": {"notes": ["By Löwdin's projections in the DFT code, Au's d orbitals hold 9.54 electrons, and dxy + dx²−y² − (dxz + dyz)/2 − dz² is −0.01, with z along the axis of Vzz. These counts move charge from anions to cations, so they compare only between sites with like neighbours, and to about 0.03 electron. A positive imbalance makes Vzz more positive, but uneven p orbitals, which aren't counted, often outweigh it.", "The gradient at Au is less sure than the known error says. Those of linear gold(I) were 11 to 38% too small, and those of square-planar gold(III) up to 1.9 mm/s off, most of all where the measured one is near zero.", "At La1, La2, La3, La4, Cu1, Cu2 and Cu3, a coarser mesh of k-points may change the gradient by up to a quarter, or by 0.04 × 10²¹ V/m² where it is small.", "Where the asymmetry is near 1, Vzz's sign and axis say little.", "The remaining notes are on the crystal's structure and ground state.", "The magnetic order is undecided, since the lowest states are too close to rank with confidence. DFT often gives a metal weak moments that the real one lacks, so this one's may not be real."]}, "run_times": {"this_property": ["r²SCAN single point with electric field gradients (8 atoms, 1,950 k-points, spin-polarised): 11 min on 16 vCPUs (Intel Xeon).", "r²SCAN single point with electric field gradients on a coarser k-mesh as a check (8 atoms, 880 k-points, spin-polarised): 3.0 min on 16 vCPUs (Intel Xeon).", "r²SCAN single point (8 atoms, 432 k-points, spin-polarised): 2.0 min on 16 vCPUs (AMD EPYC).", "Together these used 4.2 vCPU-hours."]}}